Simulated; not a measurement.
{"formula": "Bi4Si3O12", "space_group": "I-43d", "property": "band gap", "method": {"name": "HSE06, without phonons or spin–orbit coupling, but for the values that name the coupling", "program": "dft", "known_error": "In our tests on 56 compounds of Tl, Pb or Bi, HSE06 without spin–orbit coupling missed the measured gap by 0.5 eV on average, and was usually too wide."}, "notes": ["HSE06's band edges were sought on its k-mesh, at points where the ground state's bands lie at or near their edges, and where its own levels pointed to a narrower gap. So a place that symmetry doesn't fix is usually taken from those bands, and is only rough.", "The change that spin–orbit coupling makes to the gap is from HSE06 made self-consistent with it.", "In our tests on 16 gaps under 4 eV, HSE06 with the coupling was 0.2 eV narrower than measured on average, and it can be 1 eV narrower in an ionic crystal.", "Coordinates of k are in the reciprocal axes of the conventional cell."], "caution": "The crystal's structure or ground state is in some doubt; see the notes after the results.", "values": {"band_gap_eV": 5.33, "gap_type": "indirect", "valence_top_at": "H", "conduction_bottom_at": "near k = (0.53, 0, 0)", "least_direct_gap_eV": 5.4, "least_direct_gap_at": "near k = (0.81, 0, 0)", "band_gap_with_spin_orbit_eV": 4.73, "least_direct_gap_with_spin_orbit_eV": 4.79}, "structure": {"cell": {"a": 10.311}, "sites": [["Bi", "16c", 0.0839, 0.0839, 0.0839], ["Si", "12a", 0.375, 0, 0.25], ["O", "48e", 0.038, 0.1179, 0.6903]], "relaxed_in": "r²SCAN", "starting_structure": "a measured one from the Crystallography Open Database"}, "measured": ["The measured optical gap is 4.35 eV, at an unstated temperature, from the absorption edge in transmission, on a single crystal, taken here to be of the form with space group I-43d (Xiao et al., Acta Physica Polonica A, 2015).", "A measured optical gap includes the effect of vibrations, which usually narrow it, by as much as 1 eV in the widest gaps. The exciton's binding lowers it too, and only some calculations include that. It can lie above a calculated one where the gap is indirect or forbidden, or where it is read from a Tauc plot, which depends on the kind of transition that is assumed."], "ground_state": {"method": "r²SCAN", "program": "dft", "energy_above_hull_meV_per_atom": 0, "band_gap_eV": 4.57, "band_gap_with_spin_orbit_eV": 3.97, "magnetic_order": "none"}, "notes_on_the_results": {"notes": ["At their nearest, the two edges' k-points lie 0.28 Å⁻¹ apart.", "The remaining notes are on the crystal's structure and ground state.", "The ground state's band edges weren't searched for again with spin–orbit coupling, so its gap with that may be too wide."]}, "run_times": {"this_property": ["HSE06 single point with band energies, 2 runs (38 atoms, bands at 3 k-points): 88 s (2×2×2 k-mesh) and 2.5 min (3×3×3 k-mesh) on 16 vCPUs (AMD EPYC).", "HSE06+SOC single point with band energies (38 atoms, 2×2×2 k-mesh, bands at 3 k-points): 7.7 min on 32 vCPUs (AMD EPYC).", "Together these used 5.1 vCPU-hours."]}}